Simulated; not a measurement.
{"formula": "Y6RhPd2", "space_group": "P2_1/c", "property": "magnetic ground state among collinear orders", "method": {"name": "r²SCAN", "program": "dft", "known_error": "On metals with no moment on V to Ni or in an f shell in our tests, it told rightly whether a magnet has a net moment or is an antiferromagnet in 4 of 7, gave moments to 7 of 18 that have no magnetic order, and made weak magnets' moments several times too large. Its competing phases and elements may have used any of our builds. Put on one zero, their energies agreed within 0.13 meV per atom in nine of ten, but about one magnetic run in fifty ended in another state."}, "values": {"magnetic_order": "none", "kind_of_order_is_decided_in_this_method": false, "net_moment_μB_per_formula_unit": 0.0}, "structure": {"cell": {"a": 6.567, "b": 7.272, "c": 11.955, "beta": 121.83}, "sites": [["Y", "4e", 0.0981, 0.0416, 0.2505], ["Y", "4e", 0.2474, 0.6762, 0.0708], ["Y", "4e", 0.4054, 0.1823, 0.0689], ["Rh", "2a", 0, 0, 0], ["Pd", "4e", 0.3149, 0.1135, 0.759]], "relaxed_in": "r²SCAN", "starting_structure": "a calculated one from the Alexandria database"}, "ground_state": {"method": "r²SCAN", "program": "dft", "energy_above_hull_meV_per_atom": 55}, "notes_on_the_results": {"notes": ["No lower state came from starting with parallel or opposed spins.", "Without a learned potential's first steps, moments of up to 0.03 μB survive, but gain under 1 meV per atom."]}}